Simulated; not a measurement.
{"formula": "Ag3FeF8", "space_group": "P1", "property": "band gap", "method": {"name": "HSE06, without phonons or spin–orbit coupling", "program": "dft", "known_error": "In our tests on 44 magnetic insulators of 3d metals, HSE06 missed the measured gap, mostly an edge of absorption, by 0.7 eV on average, and was usually too wide."}, "notes": ["Those differ slightly, which adds to the error of any difference between the runs, and can by itself fail a check.", "Whether the gap is direct is judged in the zone of the magnetic cell, which is twice as large as the crystal's primitive cell and folds its bands.", "HSE06 can hold up moments and open a false gap in a compound that is really a metal, as many with one d electron or a mixed valence are.", "The remaining notes are on the crystal's structure and ground state.", "r²SCAN+U can choose the wrong magnetic order, or give one to a crystal that really has none."], "caution": "The crystal's structure or ground state is in some doubt; see the notes after the results.", "values": {"band_gap_eV": 0.9, "gap_type": "indirect", "least_direct_gap_eV": 1.07, "sizes_of_the_largest_moments_within_atomic_spheres_μB": {"Fe": 4.06, "Ag": 0.62, "F": 0.18}}, "structure": {"cell": {"a": 5.53, "b": 6.031, "c": 6.608, "alpha": 88.99, "beta": 88.49, "gamma": 63.61}, "sites": [["Ag", "1a", 0, 0, 0], ["Ag", "1a", 0.003, 0.5035, 0.7451], ["Ag", "1a", 0.4952, 0.5017, 0.249], ["Fe", "1a", 0.9907, 0.0208, 0.4945], ["F", "1a", 0.1893, 0.6534, 0.4885], ["F", "1a", 0.2036, 0.6107, 0.0086], ["F", "1a", 0.2179, 0.0035, 0.2579], ["F", "1a", 0.2178, 0.0691, 0.6812], ["F", "1a", 0.7247, 0.0382, 0.3136], ["F", "1a", 0.7915, 0.3921, 0.0033], ["F", "1a", 0.7941, 0.3898, 0.4868], ["F", "1a", 0.8051, 0.9677, 0.7354]], "relaxed_in": "r²SCAN+U (U = 2.5 eV on Fe)", "starting_structure": "a calculated one from the Alexandria database"}, "ground_state": {"method": "r²SCAN+U", "program": "dft", "energy_above_hull_meV_per_atom": 71, "band_gap_eV": 0.12, "magnetic_order": "antiferromagnetic", "kind_of_order_is_decided_in_this_method": false}, "notes_on_the_results": {"notes": ["The remaining notes are on the crystal's structure and ground state.", "The crystal's relaxation began in space group C222 with 12 atoms in the primitive cell, and didn't keep that symmetry.", "The magnetic order is undecided, since the lowest states are too close to rank with confidence."]}, "run_times": {"this_property": ["HSE06 single point with band energies, 2 runs (24 atoms, 24 k-points, spin-polarised): 3.1 min (bands at 7 k-points) and 3.1 min (bands at 6 k-points) on 16 vCPUs (AMD EPYC).", "PBEsol+U single point, 2 runs (24 atoms, 8 k-points, spin-polarised): 14 to 15 s each on 4 vCPUs (AMD EPYC).", "PBEsol+U search for the lowest filling of the orbitals (24 atoms, 8 k-points, spin-polarised, light settings): 66 s on 4 vCPUs (AMD EPYC).", "HSE06 single point with band energies (24 atoms, 24 k-points, bands at 6 k-points, spin-polarised): 16 min on 16 vCPUs (AMD EPYC).", "Together these used 6.1 vCPU-hours."]}}